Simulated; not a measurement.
{"formula": "MnO2", "space_group": "C2/m", "property": "electric field gradients and quadrupole couplings", "method": {"name": "r²SCAN+U (U = 1.7 eV on Mn)", "program": "dft", "known_error": "In our tests on 74 crystals, none a known magnet or with a U, 83 quadrupole couplings lay typically 10% from the measured ones, but small ones can be far off, and in four salts with nearly degenerate d orbitals Fe's Mössbauer splittings were mostly 1.6 to 3 times too large."}, "notes": ["The gradients are for atoms at rest. Vzz is the tensor's principal value of largest size. A coupling is the size of eQVzz/h, for the isotope's tabulated quadrupole moment Q (Stone, IAEA, INDC(NDS)-0833, 2021). A site's number counts its element's sites in the structure's order.", "The gradients are those of the magnetic state, whose order, uneven filling of the orbitals or slight distortion can give a site a gradient or an asymmetry that the structure's symmetry forbids. Where it makes a site's atoms differ, the largest is given. An NQR line leaves out the hyperfine field of that order, which would split it.", "The remaining notes are on the crystal's structure and ground state.", "In our tests on oxides, the gap in r²SCAN with a U missed measured ones by 0.5 eV on average, and was about as often too wide as too narrow.", "r²SCAN+U can choose the wrong magnetic order, or give one to a crystal that really has none."], "values": {"sites": {"Mn1": {"Vzz_1e21_V_per_m2": 1.35, "asymmetry": 0.18, "Vzz_axis": "at 50° to its shortest bond (to O)", "isotope": "55Mn", "quadrupole_coupling_size_MHz": 10.8, "highest_NQR_line_MHz": 3.21}, "Mn2": {"Vzz_1e21_V_per_m2": 0.87, "asymmetry": 0.76, "Vzz_axis": "at 50° to its shortest bond (to O)", "isotope": "55Mn", "quadrupole_coupling_size_MHz": 6.94, "highest_NQR_line_MHz": 1.91}, "O1": {"Vzz_1e21_V_per_m2": -10.3, "asymmetry": 0.37, "isotope": "17O", "quadrupole_coupling_size_MHz": 6.41, "highest_NQR_line_MHz": 1.87}, "O2": {"Vzz_1e21_V_per_m2": -3.99, "asymmetry": 0.19, "isotope": "17O", "quadrupole_coupling_size_MHz": 2.47, "highest_NQR_line_MHz": 0.735}, "O3": {"Vzz_1e21_V_per_m2": -10.8, "asymmetry": 0.23, "isotope": "17O", "quadrupole_coupling_size_MHz": 6.71, "highest_NQR_line_MHz": 1.99}}}, "structure": {"cell": {"a": 13.624, "b": 2.869, "c": 4.465, "beta": 92.54}, "sites": [["Mn", "2a", 0, 0, 0], ["Mn", "4i", 0.3411, 0, 0.479], ["O", "4i", 0.0995, 0, 0.3099], ["O", "4i", 0.228, 0, 0.7148], ["O", "4i", 0.4379, 0, 0.1878]], "relaxed_in": "r²SCAN+U (U = 1.7 eV on Mn)", "starting_structure": "a calculated one from the Materials Project"}, "ground_state": {"method": "r²SCAN+U", "program": "dft", "energy_above_hull_meV_per_atom": 0, "magnetic_order": "ferrimagnetic"}, "notes_on_the_results": {"notes": ["By Löwdin's projections, Mn1's d orbitals hold 4.94 electrons, and dxy + dx²−y² − (dxz + dyz)/2 − dz² is 0.00, with z along the axis of Vzz; Mn2's d orbitals hold 4.96 electrons, and dxy + dx²−y² − (dxz + dyz)/2 − dz² is −0.02, with z along the axis of Vzz. These counts move charge from anions to cations, so they compare only between sites with like neighbours, and to about 0.03 electron. A positive imbalance makes Vzz more positive, but uneven p orbitals, which aren't counted, often outweigh it."]}, "run_times": {"this_property": ["r²SCAN+U single point with electric field gradients (9 atoms, 450 k-points, spin-polarised): 18 s on 16 vCPUs (AMD EPYC).", "r²SCAN+U single point (9 atoms, 450 k-points, spin-polarised): 15 s on 16 vCPUs (AMD EPYC).", "Together these used 8.8 vCPU-minutes."]}}